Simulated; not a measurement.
{"formula": "LaNiPoO6", "space_group": "C2", "property": "magnetic ground state among collinear orders", "method": {"name": "r²SCAN+U (U = 2.4 eV on Ni)", "program": "dft", "known_error": "On oxides and halides with a U in our tests, it told rightly whether a magnet has a net moment or is an antiferromagnet in 158 of 184, missed measured ordered moments by 0.3 μB on average, and gave an order to 10 of 11 that really have none."}, "notes": ["The moments are spins alone, and a site's is that within a sphere whose radius is about 0.4 of its atom's shortest bond.", "A label such as O1 counts that element's sites, in the structure's order.", "The values with spin–orbit coupling rest on a further run, with no atom moved and the spins started along c. All the others leave it out.", "Nearly all the compounds of Po from which the hull is built are copies of like elements' compounds, so a missing competing phase is likelier than usual.", "In our tests on oxides, the gap in r²SCAN with a U missed measured ones by 0.5 eV on average, and was about as often too wide as too narrow."], "caution": "Some of these results are doubtful; see the notes after them.", "structure": {"cell": {"a": 5.344, "b": 8.847, "c": 5.283, "beta": 91.86}, "sites": [["La", "2a", 0, 0, 0], ["Ni", "2b", 0, 0.6746, 0.5], ["Po", "2b", 0, 0.3364, 0.5], ["O", "4c", 0.1326, 0.5193, 0.7067], ["O", "4c", 0.1857, 0.1931, 0.7335], ["O", "4c", 0.1754, 0.8215, 0.7]], "relaxed_in": "r²SCAN+U (U = 2.4 eV on Ni)", "starting_structure": "a guess, made by putting other elements into another crystal's structure, with its cell estimated from like compounds, by learned potentials and a fit to DFT's volumes"}, "values": {"magnetic_order": "ferromagnetic", "kind_of_order_is_decided_in_this_method": true, "net_moment_μB_per_formula_unit": 1.0, "magnetisation_T": 0.093, "site_moments_μB": {"Ni": 0.98, "O1": -0.05, "O2": 0.07, "O3": -0.03}, "with_spin_orbit": {"sizes_of_spin_moments_μB": {"Ni": 0.97}, "net_spin_moment_μB_per_formula_unit": 1.0}, "without_it_on_the_same_k_points": {"sizes_of_spin_moments_μB": {"Ni": 0.98}, "net_spin_moment_μB_per_formula_unit": 1.0}, "list_of_orders": [{"order": "parallel spins", "energy_meV_per_magnetic_atom": 0}, {"order": "spins opposed in none of the Ni–Ni pairs at 5.17 Å, all at 5.28 Å and none at 5.34 Å", "energy_meV_per_magnetic_atom": 0.6}, {"order": "spins opposed in half of the Ni–Ni pairs at 5.17 Å, all at 5.28 Å and none at 5.34 Å", "energy_meV_per_magnetic_atom": 1.2}, {"order": "spins opposed in all of the Ni–Ni pairs at 5.17 Å, none at 5.28 Å and none at 5.34 Å", "energy_meV_per_magnetic_atom": 1.9}]}, "ground_state": {"method": "r²SCAN+U", "program": "dft", "energy_above_hull_meV_per_atom": 47}, "notes_on_the_results": {"notes": ["By their coarse meshes of k-points, the list's energies can be several meV off.", "This is the lowest state found from nine collinear starts. The list's distances and energies, per Ni, are from rougher runs with fewer k-points, on the structure relaxed from parallel spins. With the full k-points, and relaxed only where that promised a gain, the best other state lies 0.6 meV per Ni higher. The list leaves out further states, from +1.9 up.", "The electrons with a U may settle in several states, and this is the lowest that a search found in this cell."]}}